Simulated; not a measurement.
{"fragment": "CH3NHCHCH2", "formula": "C3H7N", "face": "Rh(111)", "about": "Part of a network of reactions for the thermal atomic layer deposition of Rh on itself. The slab was cut from the crystal at rev-vdW-DF2's lattice (a = 3.811 Å), and is 6.6 Å thick, with its lowest 50% of atoms held. In rev-vdW-DF2's tests of this slab with Cl, CO and an adatom, a finer k-mesh than the energies' moved an energy of adsorption by up to 0.01 eV (0.6%), a wider cell (where the site was the same) by 0.04 eV (2.1%), and more held layers by 0.06 eV (3.0%), where the percentages are of those energies' mean size. The clean slab has no moment in rev-vdW-DF2, but r²SCAN+rVV10 has a magnetic state that is 3 meV an atom lower, which isn't used.", "method": "Plane-wave PAW DFT. rev-vdW-DF2 made the structures and vibrations, from starts that learned potentials proposed, and r²SCAN+rVV10, optB88-vdW and RPBE are single points on those structures. optB88-vdW is close kin to rev-vdW-DF2, so their agreement shows little, and RPBE has no dispersion, so it binds large fragments too weakly. A star marks what is adsorbed. Each fragment is alone in its cell on a clean face, where a film that grows is crowded and rough. Energies are electronic, with no zero-point energy unless they say so. The slab is Rh64, with its lowest 32 atoms held, in a cell of 1.01 nm² by 25 Å, with a dipole correction. Its k-mesh is 2×2 shifted for structures and 3×3 shifted for energies, which are extrapolated from a Gaussian smearing of 0.2 eV. Each energy had a search for lower electronic states. rev-vdW-DF2's also tested for a magnet, and the other methods have spin only where it found one. Free molecules and solids were relaxed in rev-vdW-DF2 too, in cells and meshes of their own, and each method has one cutoff for them and the slab. Atoms count as bonded within 1.22 times the sum of their covalent radii plus 0.1 Å, and hollows of different stacking aren't told apart. Wavenumbers are with the slab held still, so by the reduced mass the stretch of a bond to one of its atoms is too low, by up to about half where that atom is much the lighter.", "search": "The learned potential PET-MAD relaxed 112 starts, which were made by docking it at random sites. It then tried 64 changes to the lowest. Another learned potential relaxed 144 more starts. DFT relaxed 4 of the proposed structures.", "known_errors": ["Against 9 binding energies of H, O and small molecules on Ru, Rh and Ir, derived from measurements, the mean absolute error was 0.33 eV (29% of the mean size) in rev-vdW-DF2, 0.49 (43%) in r²SCAN+rVV10, 0.33 (29%) in optB88-vdW and 0.29 (25%) in RPBE. In rev-vdW-DF2, all of them were too strong. RPBE's error is mostly that of NH₃ and two alkanes, which it binds too weakly or not at all. In rev-vdW-DF2, 7 differences between them of over 0.2 eV (0.61 on average) were 25% off, and 100% had the right sign. So rev-vdW-DF2 missed our pass mark (0.2 eV and 25%, with differences under 50% off and 85% right in sign). Trends between faces are barely tested. No measured case had a halogen, a precursor or a large ligand, or was on Mo or a compound.", "A random 75 early fragments were searched again, about three times as hard and from another seed. In rev-vdW-DF2 that found a state over 0.1 eV lower (3% of a mean formation energy) in 6 of them, by at most 0.8 eV. The larger ones among them had had about 50 to 65 starts on PET-MAD, where later ones have 112."], "adsorption_energy_eV": {"reaction": "CH3NHCHCH2(g) → CH3NHCHCH2*", "rev-vdW-DF2": -1.99, "r²SCAN+rVV10": -2.31, "optB88-vdW": -1.95, "RPBE": -0.71, "range": "1.60 eV, 92% of their mean size (0.36 eV without RPBE)", "signs": "agree"}, "formation_energy_eV": {"reaction": "3 CH4(g) + NH3(g) → CH3NHCHCH2* + 4 H2(g)", "rev-vdW-DF2": 1.61, "r²SCAN+rVV10": 1.74, "optB88-vdW": 1.61, "RPBE": 3.32, "range": "1.71 eV, 83% of their mean size (0.13 eV without RPBE)", "signs": "agree"}, "desorption": {"about": "Whole, by detailed balance with an ideal gas, assuming that every collision sticks with no barrier, on 15 sites a nm². It may react sooner. The adsorbate's atoms vibrate harmonically on a rigid slab, with imaginary modes and those under 50 cm⁻¹ raised to that, which understates the entropy of what is loosely bound.", "°C": [200, 300, 400], "rev-vdW-DF2_zero_point_change_on_adsorbing_eV": 0.06, "free_energy_of_adsorption_at_10_Pa_eV": {"rev-vdW-DF2": [-0.58, -0.3, -0.01], "r²SCAN+rVV10": [-0.9, -0.62, -0.34], "optB88-vdW": [-0.55, -0.26, 0.02], "RPBE": [0.7, 0.99, 1.27]}, "log10_rate_constant_per_s": {"rev-vdW-DF2": [-2.2, 1.4, 3.9], "r²SCAN+rVV10": [-5.6, -1.5, 1.4], "optB88-vdW": [-1.8, 1.7, 4.1], "RPBE": [11.5, 12.7, 13.5], "range": [17.1, 14.2, 12.1], "range_without_RPBE": [3.8, 3.2, 2.7]}}, "in_rev-vdW-DF2": {"bonded": "C to 1 Rh (×2); N to 1 Rh", "bonds_to_the_slab_Å": {"C1–Rh(s)": [2.14], "C4–Rh(s)": [2.15], "N6–Rh(s)": [2.14]}, "own_bonds_Å": {"C1–C4": 1.42, "C4–N6": 1.45, "N6–C8": 1.48}, "bader_charge_e": 0.1, "bader_charges_e": {"C1": -0.09, "C4": 0.21, "N6": -0.95, "C8": 0.3}, "work_function_eV": {"clean": 5.43, "with_it": 4.19}, "d_band_centre_of_the_bonded_atoms_when_clean_eV": -1.77, "largest_move_of_a_slab_atom_Å": 0.22, "wavenumbers_cm-1": "73 93 120 206 244 287 312 383 485 525 706 812 840 889 908 1010 1046 1120 1183 1192 1317 1390 1404 1430 1433 1450 2920 2998 3005 3017 3038 3091 3313", "poses_and_their_eV_above_it_on_the_structures_mesh": [["C to 1 Rh (×2); N to 1 Rh", 0.0], ["C to 1 Rh (×2); N to 1 Rh", 0.03], ["C to 1 Rh (×2); N to 1 Rh", 0.05], ["C to 1 Rh (×2); N to 1 Rh", 0.11]], "structure_Å": "C1 0.00 0.00 2.30; H2 1.00 -0.37 2.56; H3 -0.83 -0.61 2.68; C4 -0.21 1.39 2.14; H5 -1.17 1.85 2.41; N6 0.88 2.35 2.17; H7 1.77 1.87 2.39; C8 0.67 3.50 3.07; H9 1.54 4.17 2.98; H10 0.55 3.16 4.11; H11 -0.23 4.04 2.74; Rh(s) -0.24 0.42 0.22; Rh(s) 1.12 2.76 0.08"}, "run_times": ["a search for a fragment's poses with the learned potential PET-MAD (75 atoms): 411 s on 16 vCPUs (Intel Xeon).", "relaxations with a learned potential, and not DFT (75 atoms): 13 s on one shared H100.", "rev-vdW-DF2 relaxation of a slab, 5 runs (64 to 75 atoms): 27 to 148 s each on 16 vCPUs (AMD EPYC, Intel Xeon).", "rev-vdW-DF2 single point on a slab, with a search for lower electronic states, 3 runs (64 to 75 atoms): 18 to 320 s each on 16 vCPUs (AMD EPYC).", "r²SCAN+rVV10 single point on a slab, with a search for lower electronic states, 2 runs (64 to 75 atoms): 101 to 245 s each on 16 vCPUs (AMD EPYC, Intel Xeon).", "optB88-vdW single point on a slab, with a search for lower electronic states, 2 runs (64 to 75 atoms): 40 to 221 s each on 16 vCPUs (AMD EPYC).", "RPBE single point on a slab, with a search for lower electronic states, 2 runs (64 to 75 atoms): 29 to 160 s each on 16 vCPUs (AMD EPYC).", "rev-vdW-DF2 force constants of an adsorbate by finite differences in the DFT code, 2 runs (75 atoms): 456 to 702 s each on 16 vCPUs (AMD EPYC)."]}